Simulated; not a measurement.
{"formula": "MgIn", "space_group": "P4/mmm", "property": "electric field gradients and quadrupole couplings", "method": {"name": "r²SCAN", "program": "dft", "known_error": "In our tests on 74 crystals, 83 quadrupole couplings of various elements lay typically 10% from the measured ones, and within 25% four times in five, though small ones can be far off."}, "notes": ["The gradients are for atoms at rest. Vzz is the tensor's principal value of largest size. A coupling is the size of eQVzz/h, for the isotope's tabulated quadrupole moment Q (Stone, IAEA, INDC(NDS)-0833, 2021).", "Spin–orbit coupling is left out, which can move the gradients at and beside In. In our tests it moved some heavy elements' by next to nothing, and Bi's in Bi₂Se₃ by over half."], "caution": "Some of these results are doubtful; see the notes after them.", "structure": {"cell": {"a": 3.218, "c": 4.38}, "sites": [["Mg", "1a", 0, 0, 0], ["In", "1d", 0.5, 0.5, 0.5]], "relaxed_in": "r²SCAN", "starting_structure": "a measured one from the Crystallography Open Database"}, "values": {"sites": {"Mg": {"Vzz_1e21_V_per_m2": 0.11, "asymmetry": 0.0, "isotope": "25Mg", "quadrupole_coupling_size_MHz": 0.512, "highest_NQR_line_MHz": 0.154}, "In": {"Vzz_1e21_V_per_m2": -4.23, "asymmetry": 0.0, "Vzz_axis": "along c", "isotope": "115In", "quadrupole_coupling_size_MHz": 79.0, "highest_NQR_line_MHz": 13.2}}}, "ground_state": {"method": "r²SCAN", "program": "dft", "energy_above_hull_meV_per_atom": 0, "magnetic_order": "none"}, "notes_on_the_results": {"notes": ["By Löwdin's projections, In's p orbital along the axis of Vzz holds 1.13 electrons, and the two across it 0.83 each on average. These counts move charge from anions to cations, so they compare only between sites with like neighbours, and to about 0.03 electron. They can explain a change of tens of percent in a gradient, but no smaller one.", "At Mg, a coarser mesh of k-points may change the gradient by up to a quarter, or by 0.04 × 10²¹ V/m² where it is small."]}, "run_times": {"this_property": ["r²SCAN single point with electric field gradients, 2 runs (2 atoms): 10 s (8,424 k-points) and 22 s (22,032 k-points) on 4 vCPUs (Intel Xeon).", "r²SCAN single point (2 atoms, 4,500 k-points): 9 s on 4 vCPUs (Intel Xeon).", "Together these used 2.7 vCPU-minutes."]}}